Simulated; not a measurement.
{"formula": "Sr8RhAgAu2", "space_group": "P2/m", "property": "Bader charges", "method": {"name": "r²SCAN, with Bader's analysis of the density", "program": "our DFT code", "known_error": "In our tests on over 100 crystals, our DFT code's and VASP's mean charges of an element differed by 0.01 e in the median, and by about 0.3 e at most, in perchlorates, where our DFT code's match a calculation with all the electrons."}, "notes": ["A Bader charge is not an oxidation state: in a salt it's usually smaller, and in an alloy it also counts how the atoms share the space.", "Our own script averages the atoms' charges, and gives any maximum of the density on a bond between two like atoms of a non-metal or metalloid to those atoms.", "Electrons between the atoms, as in an electride, count as an atom's unless the density has a maximum there.", "The values leave out spin–orbit coupling."], "values": {"mean_charges_e": {"Sr": 1.13, "Rh": -2.76, "Ag": -1.93, "Au": -2.18}, "mean_basin_volumes_Å3": {"Sr": 30.3, "Rh": 62.1, "Ag": 61.0, "Au": 61.9}}, "structure": {"cell": {"a": 7.25, "b": 9.078, "c": 7.433, "beta": 90.44}, "sites": [["Sr", "2m", 0.2523, 0, 0.6861], ["Sr", "2n", 0.2723, 0.5, 0.6663], ["Sr", "4o", 0.228, 0.232, 0.1699], ["Rh", "1a", 0, 0, 0], ["Ag", "1b", 0, 0.5, 0], ["Au", "2l", 0.5, 0.2432, 0.5]], "relaxed_in": "r²SCAN", "starting_structure": "a calculated one from the Alexandria database"}, "ground_state": {"method": "r²SCAN", "program": "our DFT code", "energy_above_hull_meV_per_atom": 24, "magnetic_order": "none"}, "run_times": {"this_property": ["Our DFT code, r²SCAN single point with Bader charges (12 atoms, 200 k-points): 28 s on 16 vCPUs (AMD EPYC)."]}}